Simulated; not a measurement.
{"series": "on several surfaces: SiH₄ dissociates at its bond to H", "what_changes": "the surface", "about": "These values are gathered from the members' own records, and the series may have further members that aren't given here. A pair of members is compared in the methods that have both. The methods disagree on it if two put it in opposite orders, each by more than any stated margin, and it's otherwise too close to tell if one is within that margin. Signs are counted likewise. A percentage is null where the mean size is within the margin. Agreement between methods doesn't show that they're right.", "quantities": [{"quantity": "the barrier from the lowest earlier minimum on the surface to the saddle, in eV", "methods_and_checks": ["Plane-wave PAW DFT on slabs in VASP 6.6.1, with no zero-point terms. A learned potential proposed the structures, r²SCAN+rVV10 converged them, and any other method is a single point on those. This sort of step missed our check against measurements. Against 2 measured activation energies of water's and methanol's sticking on Si(001), with zero-point terms added, r²SCAN+rVV10 was off by 0.45 eV on average (123% of their mean size), and too low in each. On the same structures the error was 0.27 eV (74%) in HSE06-D3(BJ), 0.33 eV (92%) in rev-vdW-DF2, 0.15 eV (40%) in RPBE. An apparent activation energy of sticking is only a rough measure of the saddle's energy from the gas. No precursor was checked. These checks, and any counts of repeated searches, are from calculations in our DFT code, another code. On our DFT code's structures for 81 cases, VASP's barriers and energies differed from that code's by a mean 0.016 eV in r²SCAN+rVV10 (1.4% of their mean size), by 0.009 eV or less in HSE06-D3(BJ) and RPBE (under 1%), and by 0.031 eV in rev-vdW-DF2 (3%). In the 38 quickest of 64 cases that were repeated whole, r²SCAN+rVV10's values differed by a median 0.013 eV (1%). But three of those searches ended with another path or site, and had values up to fourfold, or 1.5 eV, apart. RPBE has no dispersion term, so can put a state that dispersion binds, as it does a large adsorbed molecule, far too high. The methods' agreement is therefore also counted without it."], "members": [{"member": "bare Si(100), with buckled dimers (p(2×2))", "r²SCAN+rVV10": 0.25, "HSE06-D3(BJ)": 0.32, "rev-vdW-DF2": 0.33, "RPBE": 0.13}, {"member": "bare monoclinic HfO₂(-111)", "note": "Its own record lists a doubt.", "r²SCAN+rVV10": 0.2, "HSE06-D3(BJ)": 0.19, "rev-vdW-DF2": 0.18, "RPBE": 0.17}, {"member": "bare α-Al₂O₃(0001)", "note": "Its own record lists a doubt.", "r²SCAN+rVV10": 0.29, "HSE06-D3(BJ)": 0.3, "rev-vdW-DF2": 0.28, "RPBE": 0.45}], "agreement": {"margin": 0.03, "all methods but RPBE": {"on_each_member's_sign": {"agree": 3, "disagree": 0}, "on_each_pair's_order": {"agree": 2, "disagree": 1}}, "all methods": {"on_each_member's_sign": {"agree": 3, "disagree": 0}, "on_each_pair's_order": {"agree": 1, "disagree": 2}}, "HSE06-D3(BJ) against r²SCAN+rVV10": {"on_each_member's_sign": {"agree": 3, "disagree": 0}, "on_each_pair's_order": {"agree": 2, "disagree": 0, "too_close_to_tell": 1}, "mean_difference": 0.0233, "mean_absolute_difference_as_percent_of_the_mean_size": 12.2, "mean_absolute_difference_in_changes_between_members_as_percent_of_their_mean_size": 88.9}, "rev-vdW-DF2 against r²SCAN+rVV10": {"on_each_member's_sign": {"agree": 3, "disagree": 0}, "on_each_pair's_order": {"agree": 2, "disagree": 1}, "mean_difference": 0.0167, "mean_absolute_difference_as_percent_of_the_mean_size": 14.9, "mean_absolute_difference_in_changes_between_members_as_percent_of_their_mean_size": 111.1}, "RPBE against r²SCAN+rVV10": {"on_each_member's_sign": {"agree": 3, "disagree": 0}, "on_each_pair's_order": {"agree": 2, "disagree": 1}, "mean_difference": 0.00333, "mean_absolute_difference_as_percent_of_the_mean_size": 41.9, "mean_absolute_difference_in_changes_between_members_as_percent_of_their_mean_size": 311.1}}}, {"quantity": "the largest rise on the whole way from the reactants to the products, any desorption included, in eV", "methods_and_checks": ["Plane-wave PAW DFT on slabs in VASP 6.6.1, with no zero-point terms. A learned potential proposed the structures, r²SCAN+rVV10 converged them, and any other method is a single point on those. This sort of step missed our check against measurements. Against 2 measured activation energies of water's and methanol's sticking on Si(001), with zero-point terms added, r²SCAN+rVV10 was off by 0.45 eV on average (123% of their mean size), and too low in each. On the same structures the error was 0.27 eV (74%) in HSE06-D3(BJ), 0.33 eV (92%) in rev-vdW-DF2, 0.15 eV (40%) in RPBE. An apparent activation energy of sticking is only a rough measure of the saddle's energy from the gas. No precursor was checked. These checks, and any counts of repeated searches, are from calculations in our DFT code, another code. On our DFT code's structures for 81 cases, VASP's barriers and energies differed from that code's by a mean 0.016 eV in r²SCAN+rVV10 (1.4% of their mean size), by 0.009 eV or less in HSE06-D3(BJ) and RPBE (under 1%), and by 0.031 eV in rev-vdW-DF2 (3%). In the 38 quickest of 64 cases that were repeated whole, r²SCAN+rVV10's values differed by a median 0.013 eV (1%). But three of those searches ended with another path or site, and had values up to fourfold, or 1.5 eV, apart. RPBE has no dispersion term, so can put a state that dispersion binds, as it does a large adsorbed molecule, far too high. The methods' agreement is therefore also counted without it."], "members": [{"member": "bare Si(100), with buckled dimers (p(2×2))", "r²SCAN+rVV10": 0.25, "HSE06-D3(BJ)": 0.32, "rev-vdW-DF2": 0.33, "RPBE": 0.28}, {"member": "bare monoclinic HfO₂(-111)", "note": "Its own record lists a doubt.", "r²SCAN+rVV10": 0.2, "HSE06-D3(BJ)": 0.19, "rev-vdW-DF2": 0.18, "RPBE": 0.47}, {"member": "bare α-Al₂O₃(0001)", "note": "Its own record lists a doubt.", "r²SCAN+rVV10": 0.29, "HSE06-D3(BJ)": 0.3, "rev-vdW-DF2": 0.28, "RPBE": 0.45}], "agreement": {"margin": 0.03, "all methods but RPBE": {"on_each_member's_sign": {"agree": 3, "disagree": 0}, "on_each_pair's_order": {"agree": 2, "disagree": 1}}, "all methods": {"on_each_member's_sign": {"agree": 3, "disagree": 0}, "on_each_pair's_order": {"agree": 0, "disagree": 2, "too_close_to_tell": 1}}, "HSE06-D3(BJ) against r²SCAN+rVV10": {"on_each_member's_sign": {"agree": 3, "disagree": 0}, "on_each_pair's_order": {"agree": 2, "disagree": 0, "too_close_to_tell": 1}, "mean_difference": 0.0233, "mean_absolute_difference_as_percent_of_the_mean_size": 12.2, "mean_absolute_difference_in_changes_between_members_as_percent_of_their_mean_size": 88.9}, "rev-vdW-DF2 against r²SCAN+rVV10": {"on_each_member's_sign": {"agree": 3, "disagree": 0}, "on_each_pair's_order": {"agree": 2, "disagree": 1}, "mean_difference": 0.0167, "mean_absolute_difference_as_percent_of_the_mean_size": 14.9, "mean_absolute_difference_in_changes_between_members_as_percent_of_their_mean_size": 111.1}, "RPBE against r²SCAN+rVV10": {"on_each_member's_sign": {"agree": 3, "disagree": 0}, "on_each_pair's_order": {"agree": 1, "disagree": 1, "too_close_to_tell": 1}, "mean_difference": 0.153, "mean_absolute_difference_as_percent_of_the_mean_size": 62.2, "mean_absolute_difference_in_changes_between_members_as_percent_of_their_mean_size": 266.7}}}, {"quantity": "the saddle's energy from the gas, in eV", "methods_and_checks": ["Plane-wave PAW DFT on slabs in VASP 6.6.1, with no zero-point terms. A learned potential proposed the structures, r²SCAN+rVV10 converged them, and any other method is a single point on those. This sort of step missed our check against measurements. Against 2 measured activation energies of water's and methanol's sticking on Si(001), with zero-point terms added, r²SCAN+rVV10 was off by 0.45 eV on average (123% of their mean size), and too low in each. On the same structures the error was 0.27 eV (74%) in HSE06-D3(BJ), 0.33 eV (92%) in rev-vdW-DF2, 0.15 eV (40%) in RPBE. An apparent activation energy of sticking is only a rough measure of the saddle's energy from the gas. No precursor was checked. These checks, and any counts of repeated searches, are from calculations in our DFT code, another code. On our DFT code's structures for 81 cases, VASP's barriers and energies differed from that code's by a mean 0.016 eV in r²SCAN+rVV10 (1.4% of their mean size), by 0.009 eV or less in HSE06-D3(BJ) and RPBE (under 1%), and by 0.031 eV in rev-vdW-DF2 (3%). In the 38 quickest of 64 cases that were repeated whole, r²SCAN+rVV10's values differed by a median 0.013 eV (1%). But three of those searches ended with another path or site, and had values up to fourfold, or 1.5 eV, apart. RPBE has no dispersion term, so can put a state that dispersion binds, as it does a large adsorbed molecule, far too high. The methods' agreement is therefore also counted without it."], "members": [{"member": "bare Si(100), with buckled dimers (p(2×2))", "r²SCAN+rVV10": -0.19, "HSE06-D3(BJ)": -0.24, "rev-vdW-DF2": -0.1, "RPBE": 0.28}, {"member": "bare monoclinic HfO₂(-111)", "note": "Its own record lists a doubt.", "r²SCAN+rVV10": -0.61, "HSE06-D3(BJ)": -0.74, "rev-vdW-DF2": -0.38, "RPBE": 0.47}, {"member": "bare α-Al₂O₃(0001)", "note": "Its own record lists a doubt.", "r²SCAN+rVV10": -0.26, "HSE06-D3(BJ)": -0.33, "rev-vdW-DF2": -0.22, "RPBE": 0.42}], "agreement": {"margin": 0.03, "all methods but RPBE": {"on_each_member's_sign": {"agree": 3, "disagree": 0}, "on_each_pair's_order": {"agree": 3, "disagree": 0}}, "all methods": {"on_each_member's_sign": {"agree": 0, "disagree": 3}, "on_each_pair's_order": {"agree": 0, "disagree": 3}}, "HSE06-D3(BJ) against r²SCAN+rVV10": {"on_each_member's_sign": {"agree": 3, "disagree": 0}, "on_each_pair's_order": {"agree": 3, "disagree": 0}, "mean_difference": -0.0833, "mean_absolute_difference_as_percent_of_the_mean_size": 23.6, "mean_absolute_difference_in_changes_between_members_as_percent_of_their_mean_size": 19.0}, "rev-vdW-DF2 against r²SCAN+rVV10": {"on_each_member's_sign": {"agree": 3, "disagree": 0}, "on_each_pair's_order": {"agree": 3, "disagree": 0}, "mean_difference": 0.12, "mean_absolute_difference_as_percent_of_the_mean_size": 34.0, "mean_absolute_difference_in_changes_between_members_as_percent_of_their_mean_size": 45.2}, "RPBE against r²SCAN+rVV10": {"on_each_member's_sign": {"agree": 0, "disagree": 3}, "on_each_pair's_order": {"agree": 0, "disagree": 3}, "mean_difference": 0.743, "mean_absolute_difference_as_percent_of_the_mean_size": 210.4, "mean_absolute_difference_in_changes_between_members_as_percent_of_their_mean_size": 145.2}}}, {"quantity": "the adsorption energy, in eV", "methods_and_checks": ["Plane-wave PAW DFT on slabs in VASP 6.6.1, with no zero-point terms. A learned potential proposed the structures, r²SCAN+rVV10 converged them, and any other method is a single point on those. This sort of step missed our check against measurements. Against 2 measured activation energies of water's and methanol's sticking on Si(001), with zero-point terms added, r²SCAN+rVV10 was off by 0.45 eV on average (123% of their mean size), and too low in each. On the same structures the error was 0.27 eV (74%) in HSE06-D3(BJ), 0.33 eV (92%) in rev-vdW-DF2, 0.15 eV (40%) in RPBE. An apparent activation energy of sticking is only a rough measure of the saddle's energy from the gas. No precursor was checked. These checks, and any counts of repeated searches, are from calculations in our DFT code, another code. On our DFT code's structures for 81 cases, VASP's barriers and energies differed from that code's by a mean 0.016 eV in r²SCAN+rVV10 (1.4% of their mean size), by 0.009 eV or less in HSE06-D3(BJ) and RPBE (under 1%), and by 0.031 eV in rev-vdW-DF2 (3%). In the 38 quickest of 64 cases that were repeated whole, r²SCAN+rVV10's values differed by a median 0.013 eV (1%). But three of those searches ended with another path or site, and had values up to fourfold, or 1.5 eV, apart. RPBE has no dispersion term, so can put a state that dispersion binds, as it does a large adsorbed molecule, far too high. The methods' agreement is therefore also counted without it."], "members": [{"member": "bare Si(100), with buckled dimers (p(2×2))", "r²SCAN+rVV10": -0.44, "HSE06-D3(BJ)": -0.56, "rev-vdW-DF2": -0.43, "RPBE": 0.15}, {"member": "bare monoclinic HfO₂(-111)", "note": "Its own record lists a doubt.", "r²SCAN+rVV10": -0.81, "HSE06-D3(BJ)": -0.93, "rev-vdW-DF2": -0.57, "RPBE": 0.31}, {"member": "bare α-Al₂O₃(0001)", "note": "Its own record lists a doubt.", "r²SCAN+rVV10": -0.56, "HSE06-D3(BJ)": -0.64, "rev-vdW-DF2": -0.51, "RPBE": -0.03}], "agreement": {"margin": 0.03, "all methods but RPBE": {"on_each_member's_sign": {"agree": 3, "disagree": 0}, "on_each_pair's_order": {"agree": 3, "disagree": 0}}, "all methods": {"on_each_member's_sign": {"agree": 0, "disagree": 2, "too_close_to_tell": 1}, "on_each_pair's_order": {"agree": 1, "disagree": 2}}, "HSE06-D3(BJ) against r²SCAN+rVV10": {"on_each_member's_sign": {"agree": 3, "disagree": 0}, "on_each_pair's_order": {"agree": 3, "disagree": 0}, "mean_difference": -0.107, "mean_absolute_difference_as_percent_of_the_mean_size": 17.7, "mean_absolute_difference_in_changes_between_members_as_percent_of_their_mean_size": 10.8}, "rev-vdW-DF2 against r²SCAN+rVV10": {"on_each_member's_sign": {"agree": 3, "disagree": 0}, "on_each_pair's_order": {"agree": 3, "disagree": 0}, "mean_difference": 0.1, "mean_absolute_difference_as_percent_of_the_mean_size": 16.6, "mean_absolute_difference_in_changes_between_members_as_percent_of_their_mean_size": 62.2}, "RPBE against r²SCAN+rVV10": {"on_each_member's_sign": {"agree": 0, "disagree": 2, "too_close_to_tell": 1}, "on_each_pair's_order": {"agree": 1, "disagree": 2}, "mean_difference": 0.747, "mean_absolute_difference_as_percent_of_the_mean_size": 123.8, "mean_absolute_difference_in_changes_between_members_as_percent_of_their_mean_size": 159.5}}}, {"quantity": "the reaction energy, in eV", "methods_and_checks": ["Plane-wave PAW DFT on slabs in VASP 6.6.1, with no zero-point terms. A learned potential proposed the structures, r²SCAN+rVV10 converged them, and any other method is a single point on those. This sort of step missed our check against measurements. Against 2 measured activation energies of water's and methanol's sticking on Si(001), with zero-point terms added, r²SCAN+rVV10 was off by 0.45 eV on average (123% of their mean size), and too low in each. On the same structures the error was 0.27 eV (74%) in HSE06-D3(BJ), 0.33 eV (92%) in rev-vdW-DF2, 0.15 eV (40%) in RPBE. An apparent activation energy of sticking is only a rough measure of the saddle's energy from the gas. No precursor was checked. These checks, and any counts of repeated searches, are from calculations in our DFT code, another code. On our DFT code's structures for 81 cases, VASP's barriers and energies differed from that code's by a mean 0.016 eV in r²SCAN+rVV10 (1.4% of their mean size), by 0.009 eV or less in HSE06-D3(BJ) and RPBE (under 1%), and by 0.031 eV in rev-vdW-DF2 (3%). In the 38 quickest of 64 cases that were repeated whole, r²SCAN+rVV10's values differed by a median 0.013 eV (1%). But three of those searches ended with another path or site, and had values up to fourfold, or 1.5 eV, apart. RPBE has no dispersion term, so can put a state that dispersion binds, as it does a large adsorbed molecule, far too high. The methods' agreement is therefore also counted without it."], "members": [{"member": "bare Si(100), with buckled dimers (p(2×2))", "r²SCAN+rVV10": -2.3, "HSE06-D3(BJ)": -2.34, "rev-vdW-DF2": -2.08, "RPBE": -1.7}, {"member": "bare monoclinic HfO₂(-111)", "note": "Its own record lists a doubt.", "r²SCAN+rVV10": -0.93, "HSE06-D3(BJ)": -1.07, "rev-vdW-DF2": -0.71, "RPBE": 0.02}, {"member": "bare α-Al₂O₃(0001)", "note": "Its own record lists a doubt.", "r²SCAN+rVV10": -1.11, "HSE06-D3(BJ)": -1.17, "rev-vdW-DF2": -1.02, "RPBE": -0.36}], "agreement": {"margin": 0.03, "all methods but RPBE": {"on_each_member's_sign": {"agree": 3, "disagree": 0}, "on_each_pair's_order": {"agree": 3, "disagree": 0}}, "all methods": {"on_each_member's_sign": {"agree": 2, "disagree": 0, "too_close_to_tell": 1}, "on_each_pair's_order": {"agree": 3, "disagree": 0}}, "HSE06-D3(BJ) against r²SCAN+rVV10": {"on_each_member's_sign": {"agree": 3, "disagree": 0}, "on_each_pair's_order": {"agree": 3, "disagree": 0}, "mean_difference": -0.08, "mean_absolute_difference_as_percent_of_the_mean_size": 5.5, "mean_absolute_difference_in_changes_between_members_as_percent_of_their_mean_size": 7.3}, "rev-vdW-DF2 against r²SCAN+rVV10": {"on_each_member's_sign": {"agree": 3, "disagree": 0}, "on_each_pair's_order": {"agree": 3, "disagree": 0}, "mean_difference": 0.177, "mean_absolute_difference_as_percent_of_the_mean_size": 12.2, "mean_absolute_difference_in_changes_between_members_as_percent_of_their_mean_size": 9.5}, "RPBE against r²SCAN+rVV10": {"on_each_member's_sign": {"agree": 2, "disagree": 0, "too_close_to_tell": 1}, "on_each_pair's_order": {"agree": 3, "disagree": 0}, "mean_difference": 0.767, "mean_absolute_difference_as_percent_of_the_mean_size": 53.0, "mean_absolute_difference_in_changes_between_members_as_percent_of_their_mean_size": 25.5}}}]}